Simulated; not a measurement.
{"formula": "ZnC4N4H2S6", "space_group": "Pbcn", "property": "effective masses", "method": {"name": "r²SCAN+rVV10 without spin–orbit coupling or phonons, as the bare bands' conductivity masses, averaged over each edge's carriers at 300 K", "program": "The DFT code and BoltzTraP2 26.3.1", "known_error": "We have no test on bands as narrow as its holes', whose masses depend strongly on the functional, and whose real carriers often hop as small polarons, while in our tests the electrons' masses of 12 semiconductors were 8% off HSE06's."}, "notes": ["The layers lie in the ac plane.", "A carrier's mass is the harmonic mean over directions.", "The distance to the next band is the least at one k-point, among the states within 0.1 eV of the edge.", "Values are capped at 50 mₑ. A heavier mass is only rough, and the interpolation's noise can make it far too light.", "The remaining notes are on the crystal's structure and ground state.", "The gap in r²SCAN+rVV10 is typically 20 to 30% too narrow, by our tests."], "structure": {"cell": {"a": 12.688, "b": 11.572, "c": 7.499}, "sites": [["Zn", "4c", 0, 0.1522, 0.25], ["C", "8d", 0.0938, 0.3045, 0.5716], ["C", "8d", 0.2428, 0.1187, 0.2006], ["N", "8d", 0.168, 0.2293, 0.6189], ["N", "8d", 0.2413, 0.2316, 0.1919], ["H", "8d", 0.1566, 0.1417, 0.6176], ["S", "8d", 0.0287, 0.2757, 0.0073], ["S", "8d", 0.145, 0.0326, 0.287], ["S", "8d", 0.1408, 0.4416, 0.6158]], "relaxed_in": "r²SCAN+rVV10", "starting_structure": "a measured one from the Crystallography Open Database"}, "values": {"electron_mass_mₑ": 2.3, "electron_masses_by_direction_mₑ": {"along c": 1.4, "along b": 2.6, "along a": 5.7}, "electron_mass_within_layers_mₑ": 2.2, "electron_density_of_states_mass_mₑ": 2.2, "effective_density_of_conduction_states_at_300_K_per_cm3": 8.1e+19, "conduction_bottom_at": "Γ", "distance_to_the_next_conduction_band_eV": 0.0, "hole_mass_mₑ": 8.7, "hole_masses_by_direction_mₑ": {"along c": 4.8, "along a": 8.1, "along b": "over 50"}, "hole_mass_within_layers_mₑ": 6.0, "hole_density_of_states_mass_mₑ": 12, "effective_density_of_valence_states_at_300_K_per_cm3": 1e+21, "valence_top_at": "Γ", "distance_to_the_next_valence_band_eV": 0.0}, "ground_state": {"method": "r²SCAN+rVV10", "program": "dft", "energy_above_hull_meV_per_atom": 253, "magnetic_order": "none"}, "notes_on_the_results": {"notes": ["Holes, whose edge lies at Γ: 4.83 mₑ along c, 8.09 along a and 72 along b, with a harmonic mean of 8.71. Within the layers the mass runs from 4.83 mₑ along c to 8.09 along a, with a harmonic mean of 6.05. Their density-of-states mass, with all bands and valleys, is 12.0 mₑ. At the edge's own wavevector, the next band lies 0.03 eV lower. Among the states within 0.1 eV of the edge, that vertical distance falls to zero."]}, "run_times": {"this_property": ["r²SCAN+rVV10 single point with band energies, 5 runs (68 atoms, 12 k-points): from 25 s (bands at 16 k-points) to 4.8 min (bands at 320 k-points) on 16 vCPUs, summing to 9.0 min.", "BoltzTraP2, band interpolation and Boltzmann transport (68 atoms, 12 bands, 251 irreducible k-points): 3 s on 4 vCPUs (AMD EPYC).", "Together these used 2.4 vCPU-hours."]}}